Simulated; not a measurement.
{"formula": "BaB6", "space_group": "Pm-3m", "property": "the elastic constants, and the bulk, shear and Young's moduli", "method": {"name": "small strains, starting from the crystal as relaxed in optB88-vdW", "program": "VASP 6.6.1", "run_in": "optB88-vdW", "as_run": ["VASP strained the relaxed crystal, in optB88-vdW."], "in_general": "The cell is strained slightly along each independent direction, its atoms are relaxed, and the elastic constants are read from the stresses, in the ground state's own method and magnetic order. The moduli are Hill's means for a dense polycrystal at 0 K. They say how a perfect crystal gives at first, and nothing of when it yields or breaks. Our DFT code, VASP or ABINIT gives the forces and stresses, and our own scripts fit the constants to them. Outside our DFT code they also relax the atoms, and they correct VASP's stress for its cutoff."}, "notes": ["VASP strained the relaxed crystal, in optB88-vdW."], "structure": {"cell": {"a": 4.265}, "sites": [["Ba", "1a", 0, 0, 0], ["B", "6f", 0.2045, 0.5, 0.5]], "relaxed_in": "optB88-vdW", "starting_structure": "a measured one from the Crystallography Open Database"}, "values": {"bulk_modulus_in_GPa": 147, "shear_modulus_in_GPa": 132, "Young's_modulus_in_GPa": 305}, "notes_on_the_results": {"notes": ["Elastic constants in GPa (atoms relaxed under strains of about 1%): C₁₁ = 385, C₁₂ = 28.4, C₄₄ = 108.", "A polycrystal, by Hill's mean: bulk modulus 147 GPa, shear modulus 132 GPa, Young's modulus 305 GPa, Poisson's ratio 0.15."]}, "run_times": {"this_calculation": ["The learned potential PET-OMat, finite-difference Hessian to precondition DFT's relaxation, 2 runs (7 atoms): 10 s each on 4 vCPUs (AMD EPYC).", "VASP, optB88-vdW relaxation in a fixed cell for the elastic constants, 2 runs (7 atoms, 16×16×16 k-mesh, 3 steps): 4.2 to 4.5 min each on 16 vCPUs.", "Together these used 2.3 vCPU-hours."]}}